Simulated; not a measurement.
{"formula": "CrTa2O6", "space_group": "P4_2/mnm", "property": "band gap", "method": {"name": "HSE06, without phonons or spin–orbit coupling", "program": "dft"}, "notes": ["HSE06 exaggerates a metal's splitting of the spins, and can make a half-metal of one that really has no such gap, or no moments.", "The calculation keeps the crystal's symmetry, so it could miss a gap that needs orbitals or charges to order, or atoms to pair.", "Spin–orbit coupling, which is left out, can open a gap in a partly filled 4d or 5d shell.", "An atomic sphere holds only a third to three quarters of a 4d or 5d ion's spin.", "The remaining notes are on the crystal's structure and ground state.", "r²SCAN+U can choose the wrong magnetic order, or give one to a crystal that really has none."], "caution": "Some of these results are doubtful; see the notes after them.", "structure": {"cell": {"a": 4.717, "c": 9.171}, "sites": [["Cr", "2a", 0, 0, 0], ["Ta", "4e", 0, 0, 0.3348], ["O", "4f", 0.3053, 0.3053, 0], ["O", "8j", 0.3007, 0.3007, 0.3293]], "relaxed_in": "r²SCAN+U (U = 1 eV on Cr)", "starting_structure": "a calculated one from the Materials Project"}, "values": {"band_gap_eV": 0.0, "gap_of_one_spin_eV": 4.84, "sizes_of_the_largest_moments_within_atomic_spheres_μB": {"Cr": 2.87, "Ta": 0.13}}, "ground_state": {"method": "r²SCAN+U", "program": "dft", "energy_above_hull_meV_per_atom": 27, "band_gap_eV": 0.0, "band_gap_with_spin_orbit_eV": 0.0, "magnetic_order": "ferromagnetic", "kind_of_order_is_decided_in_this_method": false}, "notes_on_the_results": {"notes": ["The valence and conduction bands overlap, by at least 0.30 eV.", "It is a half-metal in HSE06: the minority spin has a gap of 4.84 eV, with the Fermi level about 4.6 eV above the gap's lower edge.", "In r²SCAN+U it is a half-metal too.", "The remaining notes are on the crystal's structure and ground state.", "The lowest calculated mixture of competing phases rests on the fitted energy of Cr, with which that metal's compounds are usually off by 0.1 eV for each of its atoms, and seldom by over 0.3. Alloys and other metal-rich compounds of Cr are left out in r²SCAN+U, and one of them might lower the mixture.", "The magnetic order is undecided, since the lowest states are too close to rank with confidence.", "The crystal comes out as a metal with its U, which suits insulators: a U favours moments, and an order of charges or orbitals that would open a gap can be missed."], "on_the_method": {"known_error": "In our tests HSE06 and r²SCAN disagreed on which magnets are half-metals, as on Co₂MnSi and Co₂FeSi, and we have no test of one spin's gap against measurement."}}, "run_times": {"this_property": ["HSE06 single point with band energies, 2 runs (18 atoms, 64 k-points, bands at 12 k-points, spin-polarised): 6.1 to 10 min each on 16 vCPUs.", "PBEsol+U single point, 2 runs (18 atoms, 18 k-points, spin-polarised): 8 s each on 4 vCPUs (AMD EPYC).", "PBEsol+U search for the lowest filling of the orbitals (18 atoms, 18 k-points, spin-polarised, light settings): 56 s on 4 vCPUs (AMD EPYC).", "Together these used 4.4 vCPU-hours."]}}